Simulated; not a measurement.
{"material": "PtIn₂ on BAs(001)", "family": "metallic compounds on III–V and II–VI semiconductors", "design": {"semiconductor": "BAs", "face": "(001)", "contact": "PtIn2"}, "name": "PtIn₂ on BAs(001)", "semiconductor": "BAs", "semiconductor_face": "(001)", "contact": "PtIn2", "contact_structure": "relaxed from COD 9009697", "contact_space_group": "Fm-3m", "spin": "none, so any magnetic order is left out", "terminating_element": null, "segregated_element": null, "method": "Periodic cells of alternating semiconductor and contact, each with two interfaces and its own orientation of the contact, which takes the strain. The learned potential PET-MAD chose each cell's endings and arrangement. Our DFT code then relaxed all but the semiconductor's middle in r²SCAN (with that build's own PAW datasets, at 570 eV). That build's own runs of the bulk crystals set its energies and levels against tables of the crystals' lattices, energies of formation and HSE06 band edges. Those tables and the comparison with measurements were made beforehand, with older builds of our DFT code. The potential searched the cell twice, on slabs with 6 and with 12 Å of the contact, and the first structure was kept unless the second was over 0.02 J/m² lower by that potential. A barrier joins r²SCAN's Fermi level to the bulk's HSE06 band edges through the electrostatic potential in that middle, with spin–orbit coupling in the valence edge. It and the interface energy are means of the cell's two interfaces. The interface energy is against the bulk semiconductor and the strained contact, whose strain energy is the learned potential's, at the chemical potentials given, which are in the middle of any range that is left free, and against the pure element for any added atoms. That with no reservoir has each cell at the potentials that favour it least, of those that the two crystals allow. A relaxation has settled once its forces are under 0.12 eV/Å and the next step promises under 0.03 eV, or once they are under 0.35 eV/Å and two steps have gained under 0.03 eV.", "check_against_measurements": {"summary": "This method failed its comparison with measurements on such contacts. Against 47 published barriers of cleanly laid contacts on III–V crystals, nearly all pure metals and two on an antimony-covered face, it was 0.30 eV off (root mean square), and 0.19 eV too low on average. The difference between two contacts on one crystal was 0.22 eV off, which is worse than the 0.17 eV of predicting none, though the difference between two semiconductors under one metal did beat that. These compounds, the ordered alloys and interface energies are unchecked. So these values are this method's, and aren't known to be a real contact's.", "properties": {}}, "notes": ["with one cell, the barrier is that of the arrangement found, and another search could give a different one", "arsenic's chemical potential is against its layers as r²SCAN relaxed them, which lie much further apart than in grey arsenic", "every interface is clean and at 0 K; the search lets the outer 3 to 4 Å of each crystal mix, which for a reactive metal can take up most or all of the contact, as that may be only 11 Å thick", "the search is short and can miss the lowest arrangement, and the barriers have no image lowering or band bending", "the k-mesh is shifted to leave out the zone's centre, so states at a band's very edge aren't sampled; a negative barrier means that the Fermi level lies in the band, and its size is rough", "VASP supplied the band edges' small steps from the k-mesh to the true extrema, and the spin–orbit shift"], "caution": "Some of these results are doubtful; see the notes after them.", "electron_barrier_eV": 1.02, "hole_barrier_eV": 0.74, "hse06_band_gap_eV": 1.76, "interface_energy_J_per_m2": 0.69, "interface_energy_with_no_reservoir_J_per_m2": 1.08, "values_are": "means over the cells", "cells_without_a_result": 0, "barrier_standard_error_eV": 0.14, "barrier_standard_error_is": "from the 0.14 eV by which such a contact's cells usually scatter", "chemical_potentials_against_the_elements_eV": {"B": -0.1, "As": -0.1, "Pt": -0.91, "In": -0.46}, "cells": [{"contact_face": "(100)", "contact_strains_percent": [5.7, 5.7], "area_angstrom2": 45.8, "formula": "As44B40In20Pt8", "electron_barrier_eV": 1.02, "hole_barrier_eV": 0.74, "interface_energy_J_per_m2": 0.69, "k_mesh": [4, 4, 1], "largest_force_eV_per_angstrom": 0.052, "relaxation_settled": true, "thickest_mixed_layer_angstrom": 0.0, "contact_atoms": 28, "contact_atoms_over_3.6_angstrom_from_the_semiconductors": 20, "structure_from_the_learned_potential": {"lattice_angstrom": [[6.769, -0.0, 0.0], [-0.0, 6.769, 0.0], [3.379, -0.005, 41.138]], "species": ["In", "In", "In", "In", "Pt", "Pt", "In", "In", "In", "In", "As", "As", "As", "As", "B", "B", "B", "B", "As", "As", "As", "As", "B", "B", "B", "B", "As", "As", "As", "As", "B", "B", "B", "B", "As", "As", "As", "As", "B", "B", "B", "B", "As", "As", "As", "As", "B", "B", "B", "B", "As", "As", "As", "As", "B", "B", "B", "B", "As", "As", "As", "As", "B", "B", "B", "B", "As", "As", "As", "As", "B", "B", "B", "B", "As", "As", "As", "As", "B", "B", "B", "B", "As", "As", "As", "As", "B", "B", "B", "B", "As", "As", "As", "As", "In", "In", "In", "In", "Pt", "Pt", "In", "In", "In", "In", "Pt", "Pt", "In", "In", "In", "In", "Pt", "Pt"], "cartesian_positions_angstrom": [[5.064, 3.4, -16.944], [1.71, 6.752, -16.943], [5.064, 6.756, -16.945], [1.708, 3.401, -16.944], [6.765, 5.074, -15.355], [3.382, 1.69, -15.334], [1.5, 0.19, -13.962], [5.243, 0.18, -13.961], [5.247, 3.197, -13.959], [1.512, 3.201, -13.96], [1.702, 6.331, -11.335], [1.706, 3.828, -11.336], [5.067, 6.331, -11.334], [5.069, 3.827, -11.334], [6.769, 6.672, -10.181], [6.771, 3.486, -10.181], [3.384, 6.677, -10.169], [3.386, 3.479, -10.168], [6.771, 1.695, -9.089], [3.386, 1.694, -9.077], [6.77, 5.08, -8.864], [3.386, 5.079, -8.856], [5.08, 1.694, -7.848], [1.691, 1.694, -7.848], [5.08, 5.078, -7.703], [1.692, 5.078, -7.703], [1.692, 0.029, -6.58], [5.079, 0.03, -6.58], [5.079, 3.359, -6.579], [1.692, 3.359, -6.579], [3.385, 3.366, -5.383], [3.386, 6.789, -5.384], [0.0, 3.367, -5.382], [0.001, 6.789, -5.382], [3.385, 5.078, -4.199], [3.385, 1.693, -4.176], [0.001, 5.079, -4.199], [0.0, 1.694, -4.175], [5.077, 1.692, -2.992], [5.077, 5.077, -2.992], [1.692, 1.692, -2.992], [1.692, 5.077, -2.992], [5.077, 3.384, -1.795], [5.077, 6.769, -1.795], [1.692, 3.384, -1.795], [1.692, 6.769, -1.795], [0.0, 6.769, -0.598], [0.0, 3.384, -0.598], [3.384, 6.769, -0.598], [3.384, 3.384, -0.598], [0.0, 1.692, 0.598], [0.0, 5.077, 0.598], [3.384, 1.692, 0.598], [3.384, 5.077, 0.598], [1.692, 5.077, 1.795], [1.692, 1.692, 1.795], [5.077, 5.077, 1.795], [5.077, 1.692, 1.795], [1.692, 6.769, 2.992], [1.692, 3.384, 2.992], [5.077, 6.769, 2.992], [5.077, 3.384, 2.992], [3.384, 3.383, 4.181], [3.384, 6.767, 4.181], [-0.001, 3.383, 4.196], [-0.001, 6.767, 4.197], [3.384, 5.075, 5.369], [3.385, 1.691, 5.37], [0.0, 5.075, 5.4], [0.0, 1.691, 5.4], [1.714, 1.689, 6.581], [5.054, 5.074, 6.58], [1.714, 5.074, 6.581], [5.054, 1.69, 6.582], [1.721, 3.382, 7.776], [5.047, 6.766, 7.776], [5.047, 3.383, 7.776], [1.722, 6.766, 7.776], [6.769, 6.764, 8.899], [6.768, 3.383, 8.899], [3.384, 6.763, 9.047], [3.383, 3.384, 9.047], [6.767, 1.69, 10.054], [6.767, 5.074, 10.06], [3.383, 1.69, 10.275], [3.383, 5.074, 10.286], [5.167, 1.689, 11.367], [1.597, 1.689, 11.368], [5.173, 5.073, 11.377], [1.591, 5.073, 11.378], [5.513, 0.007, 12.532], [5.514, 3.373, 12.532], [1.248, 0.007, 12.533], [1.248, 3.373, 12.533], [4.884, 6.583, 15.157], [1.879, 3.562, 15.158], [1.874, 6.59, 15.16], [4.889, 3.562, 15.161], [3.384, 1.689, 16.528], [6.772, 5.074, 16.551], [5.096, 0.017, 18.136], [1.679, 3.369, 18.138], [5.095, 3.367, 18.138], [1.679, 0.015, 18.139], [6.77, 1.689, 19.683], [3.387, 5.074, 19.635], [1.706, 3.382, 21.165], [5.064, -0.001, 21.165], [1.705, -0.003, 21.165], [5.064, 3.38, 21.165], [3.382, 1.687, 22.697], [6.766, 5.071, 22.649]]}, "structure_relaxed_in_r2scan": {"lattice_angstrom": [[6.769, 0.0, 0.0], [0.0, 6.769, 0.0], [3.38, -0.006, 41.133]], "species": ["In", "In", "In", "In", "Pt", "Pt", "In", "In", "In", "In", "As", "As", "As", "As", "B", "B", "B", "B", "As", "As", "As", "As", "B", "B", "B", "B", "As", "As", "As", "As", "B", "B", "B", "B", "As", "As", "As", "As", "B", "B", "B", "B", "As", "As", "As", "As", "B", "B", "B", "B", "As", "As", "As", "As", "B", "B", "B", "B", "As", "As", "As", "As", "B", "B", "B", "B", "As", "As", "As", "As", "B", "B", "B", "B", "As", "As", "As", "As", "B", "B", "B", "B", "As", "As", "As", "As", "B", "B", "B", "B", "As", "As", "As", "As", "In", "In", "In", "In", "Pt", "Pt", "In", "In", "In", "In", "Pt", "Pt", "In", "In", "In", "In", "Pt", "Pt"], "cartesian_positions_angstrom": [[5.036, 3.403, -16.983], [1.733, 6.752, -16.982], [5.037, 6.755, -16.983], [1.733, 3.405, -16.982], [6.767, 5.078, -15.426], [3.382, 1.694, -15.386], [1.502, 0.199, -14.025], [5.251, 0.19, -14.025], [5.257, 3.193, -14.025], [1.509, 3.196, -14.025], [1.702, 6.341, -11.355], [1.702, 3.817, -11.355], [5.068, 6.34, -11.354], [5.068, 3.816, -11.355], [6.77, 6.673, -10.188], [6.77, 3.483, -10.189], [3.385, 6.675, -10.175], [3.385, 3.481, -10.176], [6.769, 1.694, -9.087], [3.385, 1.694, -9.078], [6.77, 5.078, -8.882], [3.385, 5.078, -8.871], [5.079, 1.692, -7.851], [1.691, 1.692, -7.851], [5.079, 5.078, -7.71], [1.691, 5.078, -7.71], [1.691, 0.027, -6.584], [5.078, 0.027, -6.584], [5.078, 3.358, -6.584], [1.691, 3.358, -6.584], [3.385, 3.364, -5.387], [3.385, 6.79, -5.386], [0.0, 3.364, -5.385], [0.0, 6.79, -5.384], [3.385, 5.077, -4.201], [3.385, 1.693, -4.178], [0.0, 5.076, -4.2], [0.0, 1.693, -4.177], [5.077, 1.692, -2.992], [5.077, 5.077, -2.992], [1.692, 1.692, -2.992], [1.692, 5.077, -2.992], [5.077, 3.384, -1.795], [5.077, 6.769, -1.795], [1.692, 3.384, -1.795], [1.692, 6.769, -1.795], [0.0, 6.769, -0.598], [0.0, 3.384, -0.598], [3.384, 6.769, -0.598], [3.384, 3.384, -0.598], [0.0, 1.692, 0.598], [0.0, 5.077, 0.598], [3.384, 1.692, 0.598], [3.384, 5.077, 0.598], [1.692, 5.077, 1.795], [1.692, 1.692, 1.795], [5.077, 5.077, 1.795], [5.077, 1.692, 1.795], [1.692, 6.769, 2.992], [1.692, 3.384, 2.992], [5.077, 6.769, 2.992], [5.077, 3.384, 2.992], [3.384, 3.385, 4.179], [3.384, 6.769, 4.179], [-0.0, 3.384, 4.197], [-0.0, 6.77, 4.197], [3.384, 5.077, 5.369], [3.384, 1.692, 5.37], [-0.0, 5.077, 5.4], [-0.0, 1.692, 5.402], [1.715, 1.692, 6.583], [5.054, 5.077, 6.58], [1.714, 5.077, 6.58], [5.054, 1.692, 6.583], [1.721, 3.387, 7.779], [5.047, 6.767, 7.78], [5.047, 3.387, 7.779], [1.721, 6.767, 7.779], [6.769, 6.766, 8.903], [6.769, 3.387, 8.903], [3.384, 6.767, 9.048], [3.384, 3.387, 9.048], [6.769, 1.692, 10.062], [6.769, 5.076, 10.077], [3.384, 1.692, 10.272], [3.384, 5.077, 10.284], [5.172, 1.692, 11.365], [1.596, 1.692, 11.365], [5.174, 5.076, 11.385], [1.595, 5.076, 11.386], [5.505, 0.013, 12.548], [5.506, 3.37, 12.548], [1.264, 0.013, 12.548], [1.264, 3.37, 12.549], [4.884, 6.576, 15.218], [1.886, 3.575, 15.218], [1.881, 6.582, 15.219], [4.888, 3.572, 15.219], [3.386, 1.691, 16.593], [6.77, 5.076, 16.612], [5.106, 0.022, 18.179], [1.665, 3.359, 18.178], [5.106, 3.36, 18.179], [1.666, 0.022, 18.179], [6.77, 1.69, 19.695], [3.386, 5.075, 19.68], [1.698, 3.378, 21.166], [5.071, 0.004, 21.166], [1.697, 0.001, 21.166], [5.069, 3.375, 21.166], [3.382, 1.689, 22.667], [6.767, 5.073, 22.617]]}}], "notes_on_the_results": {"notes": ["in cell 1 the two interfaces together are rich in the semiconductor's anions, as the search could choose among a face's endings and add atoms; a real contact with fewer to draw on could have another barrier", "the search could add or remove atoms at the chemical potentials given, as if from a reservoir, and the interface energy includes what that gained; had the two crystals been their only source, with pure elements left over, the same cells would give 1.08 J/m², or less if those elements reacted in turn"]}, "run_times": ["structure search with the learned potential PET-MAD (103 atoms): 545 s on 16 vCPUs (AMD EPYC).", "structure search with the learned potential PET-MAD (112 atoms): 538 s on 16 vCPUs (Intel Xeon).", "r²SCAN relaxation of a contact's cell in our DFT code (112 atoms): 155 s on 16 vCPUs (Intel Xeon).", "r²SCAN single point of a contact's cell in our DFT code (112 atoms): 205 s on 16 vCPUs (Intel Xeon).", "r²SCAN single point of the bulk semiconductor in our DFT code (2 atoms): 7 s on 16 vCPUs (Intel Xeon).", "r²SCAN single points of the bulk references in our DFT code, 4 runs (1 to 12 atoms): 6 to 16 s each on 8 vCPUs (AMD EPYC, Intel Xeon).", "r²SCAN single points of the bulk references in our DFT code, 2 runs (1 to 2 atoms): 4 to 7 s each on 16 vCPUs (AMD EPYC)."]}